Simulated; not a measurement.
{"material": "amorphous SiO₂/largely crystalline HfO₂ with an oxide layer of 50% Eu and 50% La", "family": "dipole layers between amorphous silica and largely crystalline hafnia", "design": {"dopant": "La", "codopant": "Eu", "share": 50}, "added_cations_1e14_per_cm2": {"Eu": 3.63, "La": 3.63}, "method": "Learned potentials made this structure. NEP89 quenched the two films, and PET-MAD relaxed them, and then, with every mass set to 25 u, melted the middle of the stack at 5000 K, held it at 3200 K for 4.5 ps, cooled it to 1400 K in 9 ps and then to 100 K, and relaxed it. r²SCAN in VASP at 420 eV (PAW, Γ point, dipole correction) then relaxed it for up to 12 steps, towards 0.12 eV/Å. Atoms tagged 0 stayed where the potentials put them, and those tagged 2 moved as one body. A threshold shift is the vacuum step of a blank, which is the same stack with a layer of HfO₂, less this stack's. The learned potential is poor for open 4f shells, so it melted Y in place of Eu, and only the DFT relaxation tells the two apart. There Eu is trivalent, with its 4f electrons held in the core, so their levels are left out of the gap. Our DFT code has no PAW file of Eu, Gd or Yb with 4f in the core, so VASP calculated these cells. The undoped ones are our DFT code's.", "check_against_measurements": "This method missed its check: for six elements, differences between mean shifts were 0.32 V off, where 0.25 was allowed and predicting no change gives 0.44. That supports a large change's direction, and not its size. The other quantities are unchecked. No measured shift was compared for Eu.", "limits": "There is no silicon channel, gate metal or fixed charge, and the layer was put at the interface by hand. The potentials have no explicit long-range electrostatics. PET-MAD's energies favour large dipoles more than r²SCAN's do, so it probably exaggerates differences between layers. The slab's free faces can set its gap. The melt's height is fixed by an assumed volume for each oxide, which the added thickness mostly repeats.", "note": "This is one small glass. Its step scatters from glass to glass by 0.6 to 1.2 V, depending on the layer, so only the mean of many is a prediction. A state's shares are of its weight inside VASP's PAW spheres, and another division would give other shares.", "zero_of_the_shifts": "The blank only adds HfO₂ to HfO₂, which should shift nothing, yet its vacuum step lies 0.26 ± 0.05 V from that of the stack with no layer, for an unknown cause. So the zero of these shifts is unsure by about that much, and those from the blank were mostly more negative than the measured ones.", "threshold_shift_of_all_cells_V": {"mean": -0.536, "standard_error": 0.068, "cells": 127, "mean_from_the_stack_with_no_layer": -0.275}, "r2SCAN": {"vacuum_step_hafnia_less_silica_eV": -0.917, "slab_gap_eV": 4.061, "highest_filled_state_shares": {"O": 0.94, "Si": 0.0, "Hf": 0.05, "Eu": 0.01, "La": 0.01}, "lowest_empty_state_shares": {"O": 0.01, "Si": 0.0, "Hf": 0.05, "Eu": 0.02, "La": 0.92}, "threshold_shift_V": -0.137, "largest_force_left_eV_per_angstrom": 0.294, "dopants": {"Eu": {"effective_coordination_number": 5.19, "oxygen_bond_angstrom": 2.294, "share_of_its_oxygens_on_Si": 0.29, "share_of_its_oxygens_on_Hf": 0.81}, "La": {"effective_coordination_number": 5.85, "oxygen_bond_angstrom": 2.478, "share_of_its_oxygens_on_Si": 0.37, "share_of_its_oxygens_on_Hf": 0.79}}, "Si_O_Si_bridges": 42, "oxygens_on_one_Si": 12, "O_O_bonds": 0}, "structure_from_the_learned_potentials": {"cell_angstrom": [10.5, 10.5, 29.0], "elements": "O Si O O O Si Si Si Si O O Si O O Si O O Si O O O Si O O O O O Si Si Si O O O O O Si O Si O Si O O O Si Si O O O Si Si O O Si O Si O O O O O O Si O O Si O O O O O O Si Hf O O Hf O Hf O Hf O O Hf O Hf O O O O O Hf Hf Hf O O Hf O O O Hf O Hf O Hf O O O O Hf Hf Hf Hf O Hf O O O Hf O O O O O Hf O Hf O O O O Hf O O O O Hf O O O O O Hf O O Eu La Eu La O O O O O O Eu La O La O O O O Eu O", "tags": "00010110100001111010110111100011010001011100000110011110100001100101011122221121112222111111222122112222111122111222211221212211111221112122221111111111111111111111", "positions_angstrom": [[9.705, 2.914, 5.147], [5.353, 4.503, 6.558], [2.316, 9.972, 5.672], [6.233, 3.538, 10.531], [0.91, 6.389, 7.488], [5.836, 7.4, 13.105], [3.238, 1.495, 10.757], [0.956, 6.766, 5.888], [0.163, 8.072, 10.532], [6.154, 0.969, 7.754], [7.594, 1.298, 5.585], [10.492, 2.656, 8.298], [0.578, 3.699, 7.202], [6.958, 10.381, 11.833], [8.11, 5.283, 13.247], [1.459, 7.353, 9.824], [2.292, 0.191, 10.32], [9.18, 1.547, 5.924], [5.237, 9.983, 9.853], [6.654, 5.392, 6.179], [0.73, 4.874, 11.448], [3.293, 5.786, 13.577], [1.204, 1.643, 8.675], [4.113, 1.152, 12.054], [6.688, 6.142, 9.959], [9.942, 2.396, 14.847], [4.382, 6.998, 13.685], [7.882, 5.614, 7.184], [3.874, 9.891, 6.208], [2.011, 6.292, 8.673], [6.616, 8.443, 14.064], [7.411, 8.678, 9.925], [5.508, 2.968, 6.041], [0.332, 8.257, 12.138], [10.183, 0.298, 5.574], [0.75, 9.684, 6.137], [4.953, 0.424, 5.506], [7.847, 7.204, 9.472], [9.308, 1.839, 7.522], [2.252, 4.483, 10.996], [0.009, 9.662, 10.046], [3.225, 5.267, 12.026], [0.666, 5.363, 5.065], [6.073, 1.426, 6.188], [3.725, 6.947, 6.371], [9.153, 5.271, 6.34], [5.13, 4.514, 8.179], [2.369, 4.927, 9.44], [10.005, 3.839, 11.232], [10.303, 4.247, 5.881], [4.221, 5.457, 5.913], [9.934, 3.362, 9.676], [1.096, 0.036, 9.162], [0.935, 3.152, 17.9], [6.346, 4.61, 9.357], [3.804, 10.355, 7.773], [10.438, 2.556, 12.116], [2.442, 7.147, 5.435], [4.506, 8.368, 6.134], [0.769, 9.697, 7.771], [0.193, 8.203, 5.671], [6.266, 9.309, 10.857], [8.243, 1.657, 13.198], [7.91, 7.113, 7.835], [4.909, 0.551, 8.722], [0.867, 4.693, 15.853], [7.689, 4.542, 8.405], [4.235, 1.798, 9.485], [3.37, 6.848, 7.967], [2.447, 2.891, 11.032], [9.353, 7.132, 10.137], [9.857, 1.729, 13.352], [0.881, 6.403, 23.496], [0.872, 2.4, 21.928], [0.88, 4.926, 22.112], [4.379, 1.149, 23.509], [2.928, 9.131, 20.258], [7.65, 2.238, 15.325], [2.63, 5.252, 23.928], [0.536, 5.179, 17.981], [9.644, 0.96, 19.233], [9.356, 9.019, 20.306], [6.128, 3.812, 22.402], [6.131, 0.0, 23.935], [0.877, 1.146, 23.508], [7.877, 10.179, 22.114], [4.457, 6.802, 19.118], [5.9, 2.601, 14.213], [0.959, 0.604, 16.686], [2.444, 5.636, 18.302], [1.047, 2.62, 16.056], [4.031, 4.652, 19.354], [7.879, 6.402, 23.499], [4.375, 7.649, 21.921], [0.879, 10.181, 22.107], [2.945, 0.132, 16.952], [2.627, 2.442, 23.883], [7.874, 2.402, 21.923], [5.913, 4.027, 19.927], [6.09, 7.91, 18.609], [6.131, 7.692, 23.876], [7.878, 1.15, 23.507], [4.38, 10.177, 22.12], [2.629, 3.81, 22.407], [10.059, 4.583, 19.625], [7.725, 9.424, 18.139], [6.242, 1.206, 19.444], [4.294, 3.299, 17.94], [6.128, 9.064, 22.404], [9.628, 9.066, 22.393], [2.518, 7.669, 18.93], [6.343, 2.878, 18.251], [6.704, 6.032, 12.911], [4.379, 6.396, 23.503], [2.622, 7.695, 23.874], [9.621, 2.446, 23.885], [7.874, 7.652, 21.914], [4.619, 3.239, 15.679], [3.746, 9.884, 15.287], [9.63, 5.257, 23.926], [4.378, 4.926, 22.113], [7.944, 0.171, 15.343], [9.629, 7.697, 23.864], [4.478, 0.081, 19.839], [4.375, 2.398, 21.923], [2.627, 9.063, 22.399], [7.407, 6.444, 18.683], [5.919, 4.436, 16.593], [2.926, 0.976, 18.923], [6.106, 9.217, 20.291], [0.165, 6.434, 14.946], [9.63, 0.002, 23.924], [6.129, 5.25, 23.927], [4.688, 9.666, 18.022], [5.898, 1.628, 16.544], [8.041, 10.496, 19.796], [2.624, 0.0, 23.927], [2.608, 3.71, 20.321], [7.878, 4.929, 22.111], [0.881, 7.651, 21.91], [6.126, 2.443, 23.878], [9.627, 3.814, 22.408], [8.051, 3.07, 17.162], [7.988, 4.38, 14.582], [7.478, 5.821, 16.5], [10.137, 9.248, 17.42], [1.061, 2.021, 19.7], [8.694, 9.398, 13.353], [9.112, 6.501, 13.714], [8.683, 4.503, 11.923], [5.519, 8.147, 11.703], [0.136, 0.311, 13.418], [9.694, 6.389, 16.766], [6.211, 7.659, 16.641], [5.994, 9.734, 15.919], [9.128, 6.603, 20.179], [2.94, 2.042, 15.851], [1.952, 9.189, 13.635], [0.204, 8.446, 15.111], [3.639, 4.571, 14.552], [1.947, 6.629, 13.981], [2.078, 8.84, 17.429], [6.151, 1.994, 12.087], [0.538, 7.217, 18.868]]}, "structure_after_r2SCAN": {"cell_angstrom": [10.5, 10.5, 29.0], "elements": "O Si O O O Si Si Si Si O O Si O O Si O O Si O O O Si O O O O O Si Si Si O O O O O Si O Si O Si O O O Si Si O O O Si Si O O Si O Si O O O O O O Si O O Si O O O O O O Si Hf O O Hf O Hf O Hf O O Hf O Hf O O O O O Hf Hf Hf O O Hf O O O Hf O Hf O Hf O O O O Hf Hf Hf Hf O Hf O O O Hf O O O O O Hf O Hf O O O O Hf O O O O Hf O O O O O Hf O O Eu La Eu La O O O O O O Eu La O La O O O O Eu O", "tags": "00010110100001111010110111100011010001011100000110011110100001100101011122221121112222111111222122112222111122111222211221212211111221112122221111111111111111111111", "positions_angstrom": [[9.705, 2.914, 5.147], [5.353, 4.503, 6.558], [2.316, 9.972, 5.672], [6.207, 3.521, 10.498], [0.91, 6.389, 7.488], [5.801, 7.259, 13.036], [3.187, 1.443, 10.784], [0.956, 6.766, 5.888], [0.137, 8.036, 10.482], [6.154, 0.969, 7.754], [7.594, 1.298, 5.585], [10.492, 2.656, 8.298], [0.578, 3.699, 7.202], [6.812, 10.234, 11.904], [8.041, 5.135, 13.108], [1.475, 7.366, 9.812], [2.259, 0.154, 10.298], [9.18, 1.547, 5.924], [5.258, 9.924, 9.799], [6.654, 5.392, 6.179], [0.718, 4.85, 11.436], [3.263, 5.72, 13.557], [1.204, 1.643, 8.675], [3.997, 1.036, 12.094], [6.673, 6.129, 9.948], [9.891, 2.296, 14.716], [4.372, 6.906, 13.697], [7.882, 5.614, 7.184], [3.874, 9.891, 6.208], [2.011, 6.292, 8.673], [6.7, 8.23, 13.966], [7.441, 8.612, 10.027], [5.508, 2.968, 6.041], [0.258, 8.177, 12.08], [10.183, 0.298, 5.574], [0.75, 9.684, 6.137], [4.953, 0.424, 5.506], [7.854, 7.164, 9.47], [9.308, 1.839, 7.522], [2.241, 4.457, 10.976], [-0.032, 9.637, 10.022], [3.225, 5.239, 11.988], [0.666, 5.363, 5.065], [6.073, 1.426, 6.188], [3.725, 6.947, 6.371], [9.153, 5.271, 6.34], [5.13, 4.514, 8.179], [2.343, 4.91, 9.422], [10.0, 3.819, 11.177], [10.303, 4.247, 5.881], [4.221, 5.457, 5.913], [9.923, 3.378, 9.629], [1.061, 0.03, 9.157], [0.923, 3.06, 17.61], [6.34, 4.601, 9.35], [3.804, 10.355, 7.773], [10.429, 2.524, 12.036], [2.442, 7.147, 5.435], [4.506, 8.368, 6.134], [0.769, 9.697, 7.771], [0.193, 8.203, 5.671], [6.194, 9.199, 10.861], [8.251, 1.486, 13.047], [7.91, 7.113, 7.835], [4.909, 0.551, 8.722], [0.78, 4.601, 15.59], [7.689, 4.542, 8.405], [4.252, 1.755, 9.559], [3.37, 6.848, 7.967], [2.431, 2.863, 11.021], [9.377, 7.054, 10.064], [9.848, 1.636, 13.226], [0.697, 6.173, 23.192], [0.689, 2.171, 21.624], [0.697, 4.696, 21.808], [4.195, 0.919, 23.204], [2.743, 8.951, 19.981], [7.66, 2.105, 15.225], [2.447, 5.023, 23.624], [0.433, 5.036, 17.725], [9.397, 0.688, 18.841], [9.138, 8.8, 19.997], [5.945, 3.583, 22.098], [5.947, -0.229, 23.63], [0.694, 0.916, 23.204], [7.693, 9.95, 21.81], [4.281, 6.609, 18.93], [5.9, 2.447, 14.103], [0.874, 0.571, 16.5], [2.353, 5.468, 17.986], [1.071, 2.551, 15.793], [3.89, 4.493, 19.132], [7.696, 6.172, 23.195], [4.192, 7.42, 21.616], [0.695, 9.951, 21.802], [2.823, -0.022, 16.772], [2.444, 2.213, 23.578], [7.69, 2.173, 21.618], [5.775, 3.847, 19.728], [5.858, 7.716, 18.372], [5.948, 7.462, 23.572], [7.694, 0.921, 23.202], [4.196, 9.948, 21.815], [2.445, 3.581, 22.102], [9.923, 4.338, 19.336], [7.454, 9.247, 17.827], [6.081, 1.016, 19.233], [4.24, 3.181, 17.698], [5.945, 8.834, 22.1], [9.444, 8.837, 22.088], [2.35, 7.496, 18.645], [6.277, 2.721, 18.064], [6.599, 5.847, 12.84], [4.196, 6.167, 23.199], [2.439, 7.465, 23.569], [9.438, 2.217, 23.58], [7.691, 7.422, 21.609], [4.592, 3.072, 15.524], [3.622, 9.755, 15.089], [9.446, 5.028, 23.622], [4.194, 4.696, 21.809], [8.039, 0.032, 15.27], [9.446, 7.468, 23.559], [4.311, -0.066, 19.623], [4.192, 2.169, 21.619], [2.444, 8.834, 22.094], [7.22, 6.303, 18.39], [5.989, 4.195, 16.404], [2.806, 0.846, 18.697], [5.934, 9.03, 20.023], [0.082, 6.374, 14.767], [9.446, -0.227, 23.62], [5.946, 5.021, 23.623], [4.513, 9.515, 17.81], [5.854, 1.462, 16.389], [7.81, 10.257, 19.522], [2.441, -0.229, 23.623], [2.446, 3.555, 20.035], [7.695, 4.7, 21.807], [0.698, 7.422, 21.606], [5.942, 2.214, 23.573], [9.443, 3.585, 22.103], [8.036, 2.774, 17.07], [7.956, 4.174, 14.389], [7.326, 5.824, 16.156], [9.914, 9.309, 17.089], [0.829, 1.827, 19.361], [8.732, 9.296, 13.229], [9.018, 6.368, 13.572], [8.627, 4.435, 11.765], [5.411, 8.014, 11.648], [0.19, 0.261, 13.277], [9.578, 6.254, 16.548], [5.884, 7.49, 16.424], [5.937, 9.626, 15.767], [8.951, 6.38, 19.862], [2.93, 1.878, 15.641], [1.999, 9.137, 13.497], [0.048, 8.377, 14.912], [3.594, 4.464, 14.492], [1.917, 6.568, 13.92], [1.891, 8.718, 17.19], [6.108, 1.893, 11.996], [0.435, 6.964, 18.679]]}, "run_times": ["melt and quench of 2 cells with the learned potential PET-MAD, 64 runs (164 atoms): 2,066 to 4,894 s each on 4 vCPUs (AMD EPYC, Intel Xeon).", "r²SCAN relaxation in VASP, 127 runs (164 atoms): 2,316 to 6,812 s each on 16 vCPUs (AMD EPYC, Intel Xeon).", "HSE06 single point in VASP, 4 runs (164 atoms): 1,960 to 2,099 s each on 16 vCPUs (AMD EPYC)."]}